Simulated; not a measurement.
{"formula": "Fr6PbF8", "space_group": "R-3", "property": "relaxed structure and formation energy", "method": {"name": "r²SCAN", "program": "dft", "known_error": "On oxides and halides in our tests, it missed measured formation enthalpies by 0.07 eV per atom and volumes by 1% on average."}, "notes": ["A learned potential took the relaxation's first steps, and DFT finished it. No distortion of lower symmetry was looked for, except any that an order of spins or orbitals brings, so the crystal may be unstable against one.", "The values with spin–orbit coupling rest on a further run, with no atom moved. All the others leave it out. In our tests on four compounds of Pb, formation energies lay 0.12 eV per atom below measured enthalpies on average without the coupling, and 0.03 below with it.", "The hull is built from a list of measured and predicted phases of these elements, in the same method. Most of those were relaxed by a learned potential and then loosely by DFT, which in a few left the potential's cell as it was.", "A label such as F1 counts that element's sites, in the structure's order.", "The formation energy is relative to bcc Fr (a calculated form, as the solid has never been made), fcc Pb and F₂ molecules.", "Our list of phases has no other structure of this formula, so none was compared.", "Nearly all the compounds of Fr from which the hull is built are copies of like elements' compounds, so a missing competing phase is likelier than usual.", "Francium has no stable isotope, so this crystal is radioactive.", "Without spin–orbit coupling, the gap in r²SCAN of a halide of Tl or Pb is typically about 10% too narrow."], "values": {"formation_energy_eV_per_atom": -2.693, "energy_above_hull_meV_per_atom": 39, "band_gap_eV": 4.74, "gap_is_direct": false, "least_direct_gap_eV": 4.86, "density_g_per_cm3": 6.96, "volume_Å3_per_atom": 27.0, "magnetic_order": "none", "formation_energy_with_spin_orbit_eV_per_atom": -2.673, "band_gap_with_spin_orbit_eV": 4.7, "least_direct_gap_with_spin_orbit_eV": 4.78, "dimensions_of_bonding": 3, "is_polar": false, "nearest_neighbours_Å": {"Pb–F": 2.48, "Fr–F": 3.03}, "neighbours": {"Fr": "7 F at 3.03 to 3.35 Å", "Pb": "6 F at 2.48 Å [PbF₆ octahedron]", "F1": "6 Fr (3 at 3.03 and 3 at 3.21 Å)", "F2": "1 Pb at 2.48 Å and 5 Fr at 3.03 to 3.35 Å"}, "shortest_distances_of_other_pairs_Å": {"Fr–Fr": 3.69, "Fr–Pb": 3.84}, "lowest_mixture_of_other_formulas": [{"formula": "FrF", "space_group": "Fm-3m", "share_of_atoms": 0.667, "formation_energy_eV_per_atom": -2.761, "structure_is_by_analogy": true}, {"formula": "FrPbF3", "space_group": "R3c", "share_of_atoms": 0.333, "formation_energy_eV_per_atom": -2.677, "structure_is_by_analogy": true}], "energy_above_that_mixture_meV_per_atom": 39}, "structure": {"cell": {"a": 8.722, "c": 18.442}, "sites": [["Fr", "18f", 0.0218, 0.4101, 0.9124], ["Pb", "3a", 0, 0, 0], ["F", "6c", 0, 0, 0.3378], ["F", "18f", 0.0109, 0.239, 0.0762]], "relaxed_in": "r²SCAN", "before_relaxation": {"source": "a guess, made by putting other elements into another crystal's structure, with its cell estimated from like compounds, by learned potentials and a fit to DFT's volumes", "space_group": "R-3", "cell": {"a": 8.817, "c": 18.27}, "sites": [["Fr", "18f", 0.0199, 0.4097, 0.9128], ["Pb", "3a", 0, 0, 0], ["F", "6c", 0, 0, 0.3406], ["F", "18f", 0.009, 0.2424, 0.079]]}}, "notes_on_the_results": {"notes": ["The relaxed crystal is itself among the listed phases, one built by analogy with a form of Cs₆PbF₈.", "No moments survive from a start with parallel spins.", "The band gap is indirect, from the zone-boundary point k = (0.5, 0, 0.5) to Γ. The least direct gap lies at Γ. Here k is in the reciprocal axes of the conventional cell."]}, "run_times": {"relaxation_and_ground_state": ["The learned potential PET-MAD, first guess at the structure, which DFT may not use (15 atoms): 12 s on 4 vCPUs (AMD EPYC).", "r²SCAN single point, 3 runs (15 atoms): from 26 s (3×3×3 k-mesh) to 66 s (98 k-points) on 4 vCPUs (Intel Xeon), summing to 2.3 min.", "r²SCAN relaxation (15 atoms, 3×3×3 k-mesh, 6 steps): 86 s on 4 vCPUs (Intel Xeon).", "r²SCAN single point with band energies (15 atoms, 3×3×3 k-mesh, bands at 47 k-points): 16 s on 16 vCPUs (Intel Xeon).", "r²SCAN single point with band energies (15 atoms, 3×3×3 k-mesh, bands at 25 k-points): 51 s on 4 vCPUs (Intel Xeon).", "r²SCAN+SOC single point with band energies (15 atoms, 3×3×3 k-mesh, bands at 8 k-points): 80 s on 16 vCPUs (Intel Xeon).", "Together these used 45 vCPU-minutes."]}}